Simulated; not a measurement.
{"formula": "YbPO4", "space_group": "I4_1/amd", "property": "a calculation that gave no result", "of": "the optical frequencies, with the atoms that move in each", "method": {"name": "lattice dynamics at Γ, starting from the crystal as relaxed in AM05", "program": "VASP 6.6.1", "in_general": "The harmonic frequencies at the zone centre of the primitive cell are calculated in the ground state's own method and magnetic order, for a metal or an insulator. They leave out the longitudinal shift, anharmonicity and the rest of the zone, so they can't show that a crystal is stable. Against 15 or more crystals' measurements, r²SCAN's and HSE06's highest frequency was typically 2 or 3% off, more if soft. Our DFT code gives the force constants, or VASP the forces on displaced atoms, from which our own scripts take them. The scripts impose the crystal's symmetry and the acoustic sum rule, and find the modes."}, "notes": ["Its times may leave out other runs that it had begun."], "structure": {"origin_choice": 2, "cell": {"a": 6.862, "c": 5.99}, "sites": [["Yb", "4a", 0, 0.75, 0.125], ["P", "4b", 0, 0.25, 0.375], ["O", "16h", 0, 0.0741, 0.2136]], "relaxed_in": "AM05", "starting_structure": "a measured one from the Crystallography Open Database"}, "notes_on_the_results": {"notes": ["It was stopped before it finished."]}, "run_times": {"this_calculation": ["VASP, AM05 forces in one displaced cell for Γ phonons, 5 runs (12 atoms, 9×9×9 k-mesh, spin-polarised): 26 min to 3.4 h each on 16 vCPUs (AMD EPYC), summing to 8.0 h.", "VASP, AM05 forces in one displaced cell for Γ phonons, unfinished (12 atoms, 9×9×9 k-mesh, spin-polarised): 4.0 h on 16 vCPUs (AMD EPYC).", "Together these used 191 vCPU-hours."]}}